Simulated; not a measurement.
{"reaction": "ScH3 → ScH2 + H", "what": "Loss of H from scandium trihydride as a radical, in the gas", "about": "Each species is calculated as one uncharged molecule in vacuum, in its lowest form found, whatever its form in a real solid, liquid or vapour. Molecules are chosen to fill series, and some have never been made.", "series": ["Loss of H from MH3 as a radical, in the gas", "Loss of X from ScX3 as a radical, in the gas", "Loss of H from ScHZ2 as a radical, in the gas"], "method": {"program": "The DFT code, in Gaussian basis sets, with all electrons and scalar relativity (X2C).", "structures": "Shapes, conformers and spins were searched with the learned potential OrbMol-v2. The lowest few of each spin were then relaxed in PBE0-D3(BJ), which also gave the harmonic vibrations. That used x2c-TZVPPall on C and H, and the energies' basis on other atoms.", "energies": "Single points on those structures, each with a search for lower electronic states, in x2c-TZVPPall (quadruple zeta from K on) with added diffuse functions, and with no counterpoise correction. Open shells are unrestricted, and so is a singlet where that lowers it. Each species has the spin that is lowest in ωB97M-V, which is the main method. ωB97M(2) is a double hybrid. Its second-order term can fail badly for a partly filled d shell, above all in the first row.", "CCSD(T)": "On restricted Hartree–Fock orbitals, in x2c-TZVPPall, plus MP2's change on going to x2c-QZVPPall with added diffuse functions. Hf to Hg instead have cc-pwCVTZ-PP and cc-pwCVQZ-PP, with core potentials. The valence is correlated, with any shells just under it, and the rest is frozen. It isn't extrapolated to a complete basis.", "thermal_terms": "An ideal gas at 1 bar, of rigid rotors with PBE0-D3(BJ)'s unscaled harmonic vibrations. The entropy of modes under about 100 cm⁻¹ is damped by Grimme's formula. Only one conformer counts, so entropies and free energies of floppy molecules are rough. All the methods share these terms, and the spin–orbit shift.", "charges_and_bond_orders": "Intrinsic charges and spin populations come from the DFT code's own form of intrinsic atomic orbitals, and bond orders are Wiberg–Mayer indices in similar orbitals.", "spin_orbit_coupling": "Only degenerate radicals' first-order lowering is counted, from their PBE0 orbitals, or for a free atom from the DFT code's built-in PBE atom."}, "check_against_measurements": "This reaction counts as unchecked, as the check had too few cases like it. On 30 measured transition metals' bond enthalpies (nearly all to F, Cl or methyl, and none of them to Zr or Hf), ωB97M-V is off by a mean of 18 kJ/mol (4.8%), and passes the marks that were set beforehand.", "check_of_the_search": "Of 139 random reactions that were searched again, with 2.5 times the effort and other random starts, 0 of 263 species and 2 of 32 saddles came out over 4 kJ/mol lower. The largest fall in a barrier was 41 kJ/mol (13%). The reaction enthalpies moved by a mean of 0.1 kJ/mol (0.04%). That leaves out 1 whose repeat hadn't ended.", "products_less_reactants": {"enthalpy_at_298_K_kJ_per_mol": {"ωB97M-V": 293.5, "PBE0-D3(BJ)": 279.0, "r²SCAN-D4": 284.9, "ωB97M(2)": 291.4, "CCSD(T)": 308.9}, "agreement": "The 5 values agree on its sign. They span 30 kJ/mol, or 10% of ωB97M-V's.", "its_parts_kJ_per_mol": {"ωB97M-V electronic energy": 304.4, "spin–orbit shift": 0.0, "PBE0-D3(BJ) zero-point energy": -15.0, "heating to 298 K": 4.2}, "PBE0-D3(BJ)_entropy_at_298_K_J_per_mol_K": 110, "ωB97M-V_Gibbs_energy_at_1_bar_kJ_per_mol": {"298 K": 261, "500 K": 238, "700 K": 215}, "D3(BJ)_dispersion's_part_of_PBE0's_value_kJ_per_mol": 1.1}, "the_broken_bond_in_PBE0-D3(BJ)": {"ligand": "H", "distances_Å": {"Sc–H": 1.818}, "bond_order": 0.81, "relaxed_force_constant_N_per_m": 141, "ligand's_intrinsic_charge_e": -0.44, "ligand's_Bader_charge_e": -0.64, "electronic_energy_to_part_the_unrelaxed_fragments_kJ_per_mol": 290, "their_relaxation_afterwards_kJ_per_mol": {"the rest": 0, "the ligand": 0}}, "ceilings_on_the_rate": {"method": "A rough ceiling, as no path was searched: the equilibrium constant, times the rate at which the two products would rejoin if every collision of hard spheres 5 Å across did so, and at most kT/h. A barrier to rejoining, a change of spin or the need to line up makes the real rate lower, perhaps by powers of ten. It's the forward rate alone, in the high-pressure limit, so a small molecule at a reactor's pressure can be far slower, and a surface far faster. The rates aren't checked against measurements, and an error of 10 kJ/mol changes one 8-fold at 300 °C. The methods share their entropies, whose error can be tenfold too, and isn't in the spread.", "200 °C": {"log10_of_the_rate_per_s": {"ωB97M-V": -16.0, "PBE0-D3(BJ)": -14.4, "r²SCAN-D4": -15.1, "ωB97M(2)": -15.8, "CCSD(T)": -17.7}, "spread_across_methods_in_powers_of_ten": 3.3, "in_ωB97M-V": {"set_by": "the products' parting", "ΔH_kJ_per_mol": 295, "log10_of_the_prefactor_of_exp(−ΔH/RT)_per_s": 16.5}}, "300 °C": {"log10_of_the_rate_per_s": {"ωB97M-V": -10.4, "PBE0-D3(BJ)": -9.0, "r²SCAN-D4": -9.6, "ωB97M(2)": -10.2, "CCSD(T)": -11.8}, "spread_across_methods_in_powers_of_ten": 2.7, "in_ωB97M-V": {"set_by": "the products' parting", "ΔH_kJ_per_mol": 295, "log10_of_the_prefactor_of_exp(−ΔH/RT)_per_s": 16.5}}, "400 °C": {"log10_of_the_rate_per_s": {"ωB97M-V": -6.4, "PBE0-D3(BJ)": -5.3, "r²SCAN-D4": -5.7, "ωB97M(2)": -6.2, "CCSD(T)": -7.6}, "spread_across_methods_in_powers_of_ten": 2.3, "in_ωB97M-V": {"set_by": "the products' parting", "ΔH_kJ_per_mol": 296, "log10_of_the_prefactor_of_exp(−ΔH/RT)_per_s": 16.5}}}, "species": [{"species": "ScH3", "name": "scandium trihydride", "formula": "H3Sc", "spin": "singlet", "starts_relaxed": {"by the learned potential": 16, "by DFT, until clearly higher": 3}, "in_PBE0-D3(BJ)": {"bonds_to_the_centre": [{"ligand": "H", "count": 3, "distances_Å": {"Sc–H": 1.817}, "bond_order": 0.81, "relaxed_force_constant_N_per_m": 141, "ligand's_intrinsic_charge_e": -0.44}], "angles_degrees": {"H–Sc–H": [120]}, "centre's_charge_e": {"intrinsic": 1.31, "Bader": 1.91}, "dipole_moment_D": 0.04, "highest_filled_level_eV": -7.53, "orbital_gap_eV": 5.16, "zero_point_energy_kJ_per_mol": 36.2, "entropy_at_298_K_J_per_mol_K": 229, "strongest_harmonic_infrared_bands_[cm⁻¹,km/mol]": [[131, 837], [605, 213], [1545, 1630]], "atoms_Å": "Sc 0.000 0.000 0.000; H 1.784 -0.206 0.274; H -0.841 -0.983 -1.277; H -0.944 1.177 1.013"}}, {"species": "ScH2", "name": "scandium dihydride", "formula": "H2Sc", "spin": "doublet", "⟨S²⟩_in_ωB97M-V": 0.752, "starts_relaxed": {"by the learned potential": 8, "by DFT, until clearly higher": 3}, "in_PBE0-D3(BJ)": {"bonds_to_the_centre": [{"ligand": "H", "count": 2, "distances_Å": {"Sc–H": 1.818}, "bond_order": 0.82, "relaxed_force_constant_N_per_m": 133, "ligand's_intrinsic_charge_e": -0.42}], "angles_degrees": {"H–Sc–H": [120]}, "centre's_charge_e": {"intrinsic": 0.84, "Bader": 1.27}, "centre's_intrinsic_spin_population": 1.06, "dipole_moment_D": 3.28, "highest_filled_level_eV": -4.85, "orbital_gap_eV": 2.85, "zero_point_energy_kJ_per_mol": 21.2, "entropy_at_298_K_J_per_mol_K": 225, "strongest_harmonic_infrared_bands_[cm⁻¹,km/mol]": [[504, 100], [1518, 605], [1528, 716]], "atoms_Å": "Sc 0.000 0.000 0.000; H 1.602 0.851 -0.117; H -1.447 0.644 -0.893"}}, {"species": "H", "name": "hydrogen atom", "formula": "H", "smiles": "[H]", "spin": "doublet", "⟨S²⟩_in_ωB97M-V": 0.75}], "run_times": ["search over shapes, conformers and spins, with the learned potential OrbMol-v2, 2 runs (3 to 4 atoms): 12 to 15 s each on 4 vCPUs (AMD EPYC).", "PBE0-D3(BJ) relaxations and vibrations, in the DFT code, 3 runs (1 to 4 atoms): 4 to 119 s each on 4 vCPUs (AMD EPYC, Intel Xeon).", "single points in four functionals, with PBE0's charges and bond orders, in the DFT code, 3 runs (1 to 4 atoms): 7 to 59 s each on 4 vCPUs (AMD EPYC, Intel Xeon).", "CCSD(T) in a triple-zeta basis, and MP2 in a quadruple-zeta one, in the DFT code, 3 runs (1 to 4 atoms): 2 to 23 s each on 4 vCPUs (AMD EPYC).", "PBE0-D3(BJ) single points of the two unrelaxed fragments, in the DFT code (3 atoms): 10 s on 4 vCPUs (AMD EPYC)."]}